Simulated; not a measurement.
{"formula": "BiCuP2Se6", "space_group": "R-3", "property": "Seebeck coefficient against doping and temperature", "of": {"carriers": "holes"}, "method": {"name": "Boltzmann equation at a constant relaxation time, on HSE06's bands with spin–orbit coupling, as our own script fitted them to its levels and r²SCAN's", "program": "The DFT code and BoltzTraP2 26.3.1", "known_error": "In our only tests with gaps over 1 eV in r²SCAN, on three oxides and TiCoSb, whose gaps reach 2.2 eV, it fell short of all 14 measured coefficients, typically by a third."}, "notes": ["BoltzTraP2 interpolated the bands from 237 k-points that symmetry leaves distinct, and misses further points near the edges by about 2 meV.", "Each mass is that of one parabolic band with as many holes and the same conductivity or Seebeck coefficient.", "The values without an axis are for grains of all orientations side by side.", "While one sign of carrier conducts, the coefficient depends on how the relaxation time changes with energy, and not on its length. The second set of values has scattering in proportion to the density of states, which in doped crystals missed measurements by more, nearly always falling short, and sometimes had the wrong sign.", "The highest power factor is sought among the dopings of 10¹⁷ to 10²¹ per cm³ that give the coefficient the carriers' own sign, and leave the Fermi level within 0.5 eV of the gap.", "Doping only moves the Fermi level in the static crystal's bands, which is crude at 10²¹ per cm³. Phonon drag and polarons are left out, and whether the crystal can be so doped or so heated isn't calculated.", "The remaining notes are on the crystal's structure and ground state.", "r²SCAN+rVV10 puts Cu's and Ag's filled d levels too high, so such a compound's gap is typically 0.6 to 1.1 eV too narrow, and can close.", "With spin–orbit coupling a gap in r²SCAN+rVV10 is usually too narrow, so it needn't be nearer the real one than the gap without."], "caution": "Some of these results are doubtful; see the notes after them.", "values": {"net_doping_per_cm3": [1e+18, 1e+19, 1e+20, 1e+21], "seebeck_coefficient_microvolt_per_K": {"300 K": [627, 429, 232, 47], "600 K": [682, 484, 286, 89], "900 K": [714, 516, 317, 120]}, "seebeck_coefficient_with_scattering_by_density_of_states_microvolt_per_K": {"300 K": [610, 412, 218, 45], "600 K": [668, 470, 272, 71], "900 K": [694, 497, 298, 94]}, "seebeck_coefficient_by_axis_microvolt_per_K": {"a": {"300 K": [630, 431, 235, 56], "600 K": [690, 492, 293, 98], "900 K": [722, 524, 325, 128]}, "c": {"300 K": [622, 424, 226, 19], "600 K": [664, 465, 266, 61], "900 K": [691, 492, 293, 93]}}, "conductivity_over_relaxation_time_1e18_per_ohm_m_s": {"300 K": [0.028, 0.28, 2.8, 23], "600 K": [0.024, 0.24, 2.4, 20], "900 K": [0.021, 0.21, 2.0, 17]}, "conductivity_over_relaxation_time_by_axis_1e18_per_ohm_m_s": {"a": {"300 K": [0.029, 0.29, 2.9, 26], "600 K": [0.026, 0.26, 2.6, 23], "900 K": [0.023, 0.23, 2.3, 20]}, "c": {"300 K": [0.026, 0.26, 2.6, 17], "600 K": [0.021, 0.21, 2.0, 14], "900 K": [0.016, 0.16, 1.5, 11]}}, "undoped_seebeck_coefficient_microvolt_per_K": {"900 K": -33}, "undoped_seebeck_coefficient_with_scattering_by_density_of_states_microvolt_per_K": {"900 K": -588}, "undoped_seebeck_coefficient_by_axis_microvolt_per_K": {"a": {"900 K": -166}, "c": {"900 K": 763}}, "undoped_conductivity_over_relaxation_time_1e18_per_ohm_m_s": {"900 K": 0.00048}, "undoped_conductivity_over_relaxation_time_by_axis_1e18_per_ohm_m_s": {"a": {"900 K": 0.00062}, "c": {"900 K": 0.0002}}, "undoped_carriers_of_each_sign_per_cm3": {"900 K": 1.1e+16}, "fermi_level_below_the_valence_band_top_eV": {"300 K": [-0.13, -0.07, -0.01, 0.12], "600 K": [-0.31, -0.19, -0.07, 0.11], "900 K": [-0.5, -0.33, -0.14, 0.08]}, "conductivity_mass_in_electron_masses": {"300 K": [1.0, 1.0, 1.0, 1.2], "600 K": [1.2, 1.2, 1.2, 1.4], "900 K": [1.4, 1.4, 1.4, 1.7]}, "seebeck_mass_in_electron_masses": {"300 K": [2.8, 2.8, 2.7, 1.6], "600 K": [2.2, 2.2, 2.1, 1.6], "900 K": [1.8, 1.8, 1.8, 1.5]}, "highest_power_factor_over_relaxation_time_1e10_W_per_m_K2_s": {"300 K": 16, "600 K": 25, "900 K": 30}, "doping_at_that_power_factor_per_cm3": {"300 K": 2e+20, "600 K": 3e+20, "900 K": 4e+20}, "seebeck_coefficient_at_that_power_factor_microvolt_per_K": {"300 K": 171, "600 K": 183, "900 K": 188}, "gap_of_these_bands_eV": 1.61}, "structure": {"cell": {"a": 6.569, "c": 40.469}, "sites": [["Bi", "6c", 0, 0, 0.0909], ["Cu", "6c", 0, 0, 0.3837], ["P", "6c", 0, 0, 0.2205], ["P", "6c", 0, 0, 0.2765], ["Se", "18f", 0.0059, 0.3544, 0.3723], ["Se", "18f", 0.0093, 0.6245, 0.1272]], "relaxed_in": "r²SCAN+rVV10", "starting_structure": "a calculated one from the Open Quantum Materials Database"}, "ground_state": {"method": "r²SCAN+rVV10", "program": "dft", "energy_above_hull_meV_per_atom": 5, "magnetic_order": "none"}, "notes_on_the_results": {"notes": ["The bands are r²SCAN's, corrected by a fit to HSE06's own levels at 46 k-points. Near the edges the fit misses a point that is left out of it by about 12 meV, on average.", "The bands have a gap of 1.61 eV, against a gap of 1.23 eV in r²SCAN with spin–orbit coupling.", "Within 0.3 eV of their top, the valence bands have maxima at a point near k = (0.21, 0.01, 0.24) (one valley) and at a point near k = (0.29, −0.08, 1.25) (one valley, 0.22 eV lower). Here k is in the reciprocal axes of the conventional cell. Near the valence band's top the fit misses one of HSE06's own levels by 42 meV, so a valley there may be only the fit's, and the holes' masses and coefficients may be well off. Valleys with a barrier of under 15 meV between them count as one.", "The undoped values hang on the gap, and the coefficient above all on the assumption that electrons and holes have the same relaxation time. At 900 K they hold only for a perfect crystal, since a real one's defects can outnumber so few carriers. At 900 K the coefficient can be tens of μV/K off, since the sums count no state over 18 kT from the Fermi level. At 300 and 600 K the gap is too wide for the sums to give them.", "The remaining notes are on the crystal's structure and ground state.", "The ground state's band edges weren't searched for again with spin–orbit coupling, so its gap with that may be too wide."]}, "run_times": {"this_property": ["r²SCAN single point (20 atoms, 25 k-points): 14 s on 4 vCPUs (AMD EPYC).", "r²SCAN single point (20 atoms, 98 k-points): 10 s on 16 vCPUs (AMD EPYC).", "r²SCAN single point with band energies, 3 runs (20 atoms, 25 k-points): from 8 s (bands at 19 k-points) to 14 s (bands at 26 k-points) on 16 vCPUs (AMD EPYC), summing to 32 s.", "r²SCAN+SOC single point with band energies, 9 runs (20 atoms, 25 k-points): from 15 s (bands at 4 k-points) to 85 s (bands at 55 k-points) on 16 vCPUs (AMD EPYC), summing to 7.2 min.", "Gaussian-process model of a hybrid's correction to the bands, 4 runs: 1 to 3 s each on 4 vCPUs (AMD EPYC), summing to 7 s.", "HSE06+SOC single point with band energies, 7 runs (20 atoms, 16 k-points, bands at 6 k-points, light settings): 5.7 to 7.0 min each on 16 vCPUs, summing to 44 min.", "BoltzTraP2, band interpolation and Boltzmann transport (20 atoms, 15 bands, 237 irreducible k-points): 4 s on 4 vCPUs (AMD EPYC).", "BoltzTraP2, band interpolation and search for valleys (20 atoms, 15 bands, 237 irreducible k-points): 4 s on 4 vCPUs (AMD EPYC).", "Together these used 14 vCPU-hours."]}}